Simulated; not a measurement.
{"formula": "PbCrO4", "space_group": "P2_1/c", "property": "spin–orbit splittings at the band edges", "method": {"name": "r²SCAN with spin–orbit coupling", "program": "dft", "known_error": "In our tests on 11 semiconductors with no atom heavier than tellurium, r²SCAN's split-off energies were typically 5% under the measured ones (in Carrier and Wei, arXiv:cond-mat/0403409), while its gaps are usually too narrow, and its spin splittings have had only one test against measurement (Sakano et al., arXiv:1205.3005)."}, "notes": ["The bands, and so the gap, were made self-consistent with spin–orbit coupling, with no atom moved.", "The crystal has an inversion, which with time reversal keeps every level twofold, so no band's spins are split.", "Coordinates of k are in the reciprocal axes of the conventional cell.", "The remaining notes are on the crystal's structure and ground state.", "The gap in r²SCAN is typically 20 to 30% too narrow, by our tests."], "structure": {"cell": {"a": 6.804, "b": 7.437, "c": 8.741, "beta": 127.17}, "sites": [["Pb", "4e", 0.1803, 0.1406, 0.2825], ["Cr", "4e", 0.3206, 0.6649, 0.2013], ["O", "4e", 0.1436, 0.6556, 0.6268], ["O", "4e", 0.1937, 0.509, 0.2486], ["O", "4e", 0.3472, 0.5995, 0.0333], ["O", "4e", 0.3983, 0.2114, 0.1125]], "relaxed_in": "r²SCAN", "starting_structure": "a measured one from the Crystallography Open Database"}, "values": {"r²SCAN_gap_without_the_coupling_eV": 2.06, "r²SCAN_gap_with_the_coupling_eV": 1.99, "valence_top_at": "near k = (0.45, 0, −0.28)", "conduction_bottom_at": "zone-boundary point k = (0.5, 0, 0)", "valence_spin_splitting_meV": 0, "valence_spin_splitting_coefficient_α_eV_Å": 0, "conduction_spin_splitting_meV": 0, "conduction_spin_splitting_coefficient_α_eV_Å": 0}, "measured": ["The measured band gap is 2.3 eV, at room temperature, by optical absorption, on a natural crystal, taken here to be of the form with space group P2_1/c (Bandiello et al., arXiv:1111.3765, 2011).", "A measured gap includes the effects of vibrations and of spin–orbit coupling, which usually narrow it, and an optical one is lower again by the exciton's binding. Where the gap is indirect, a value that isn't said to be direct or indirect may be the lowest direct gap.", "Measured: band gap 2.3 eV (monazite, monoclinic P21/n, optical absorption)."], "ground_state": {"method": "r²SCAN", "program": "dft", "energy_above_hull_meV_per_atom": 0, "magnetic_order": "none"}, "notes_on_the_results": {"notes": ["Without the coupling, neither edge is a threefold level that lies clear of the other bands, so no split-off energy is given."]}, "run_times": {"this_property": ["r²SCAN+SOC single point with band energies (24 atoms, 36 k-points, with a search for the band edges over many further k-points): 27 s on 16 vCPUs (AMD EPYC)."]}}